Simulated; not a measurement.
{"formula": "Gd2Ru3Ge5", "space_group": "Ibam", "property": "magnetic ground state among collinear orders", "method": {"name": "r²SCAN", "program": "dft", "known_error": "On compounds whose moments are Gd's in our tests, it told rightly whether a magnet has a net moment or is an antiferromagnet in 74 of 88, and gave a net moment to 14 of the 68 antiferromagnets. Its competing phases and elements may have used any of our builds. Put on one zero, their energies agreed within 0.13 meV per atom in nine of ten, but about one magnetic run in fifty ended in another state."}, "notes": ["The moments are spins alone, and a site's is that within a sphere whose radius is about 0.4 of its atom's shortest bond.", "A label such as Ru2 counts that element's sites, in the structure's order.", "r²SCAN can choose the wrong magnetic order in a metal."], "caution": "Some of these results are doubtful; see the notes after them.", "values": {"magnetic_order": "antiferromagnetic", "kind_of_order_is_decided_in_this_method": false, "net_moment_μB_per_formula_unit": 0.0, "site_moments_μB": {"Gd": [7.06, -7.06], "Ru2": [0.05, -0.05]}, "list_of_orders": [{"order": "the ground state's order (spins opposed in all of the Gd–Gd pairs at 4.03 Å, none at 4.49 Å and all at 5.39 Å)", "energy_meV_per_magnetic_atom": -7.7}, {"order": "spins opposed in none of the Gd–Gd pairs at 4.03 Å, all at 4.49 Å and all at 5.39 Å", "energy_meV_per_magnetic_atom": -6.1}, {"order": "spins opposed in none of the Gd–Gd pairs at 4.03 Å, none at 4.49 Å and all at 5.39 Å", "energy_meV_per_magnetic_atom": -5.3}, {"order": "spins opposed in all of the Gd–Gd pairs at 4.03 Å, all at 4.49 Å and all at 5.39 Å", "energy_meV_per_magnetic_atom": -5.1}, {"order": "parallel spins", "energy_meV_per_magnetic_atom": 0}]}, "structure": {"cell": {"a": 9.851, "b": 12.428, "c": 5.782}, "sites": [["Gd", "8j", 0.2311, 0.3619, 0], ["Ru", "4a", 0, 0, 0.25], ["Ru", "8j", 0.0925, 0.6466, 0], ["Ge", "4b", 0.5, 0, 0.25], ["Ge", "8g", 0, 0.2085, 0.25], ["Ge", "8j", 0.1731, 0.0895, 0]], "relaxed_in": "r²SCAN", "starting_structure": "a calculated one from the Open Quantum Materials Database"}, "ground_state": {"method": "r²SCAN", "program": "dft", "energy_above_hull_meV_per_atom": 0}, "notes_on_the_results": {"notes": ["By their coarse meshes of k-points, the list's energies can be several meV off.", "The magnetic order is undecided, since the lowest states are too close to rank with confidence. One of them has a net moment of 7.0 μB per formula unit, and the values are for another. Spins are opposed in all of the Gd–Gd pairs at 4.03 Å and in none at 4.49 Å. The spins form (110) layers 1.4 to 2.1 Å apart, two up and two down.", "This is the lowest state found from ten collinear starts. The list's distances and energies, per Gd, are from rougher runs with fewer k-points, on the structure relaxed from parallel spins. With the full k-points, and relaxed only where that promised a gain, this state lies 7.9 meV per Gd below parallel spins. Relaxing this order promised next to no gain, so its structure is the one to which the parallel start relaxed. The list leaves out further states, from −5.0 up."]}}